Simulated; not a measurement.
{"material": "amorphous Fe₇₆B₁₄Co₁₀", "nominal_atomic_percent": {"B": 14.0, "Co": 10.0, "Fe": 76.0}, "how_its_cells_were_made": "The learned potential PET-OMat-S 1.0 cooled 4 melts of about 100 atoms (starting temperature 2500 to 2700 K) at 69 to 76 K/ps, with its pressure corrected to DFT's, to 45% of their starting temperature, and then to 300 K in a few ps. VASP, in r²SCAN at one k-point, with collinear spin from a ferromagnetic start, then relaxed each glass's atoms and volume at 0 K. So fast a quench leaves more disorder than a real glass has, and the composition may really crystallise or unmix.", "cell": "Number 3 of 4. One cell's values scatter about the glass's.", "atoms_in_the_cell": {"B": 14, "Co": 10, "Fe": 76}, "structure": {"method": "A learned potential's quench, relaxed in r²SCAN by VASP.", "cubic_cell_side_angstrom": 10.311, "positions_angstrom": {"B": [[8.34, 5.88, 1.36], [0.06, 5.58, 4.99], [1.97, 8.02, 7.98], [8.39, 0.65, 3.85], [1.54, 2.78, 3.71], [7.52, 2.99, 6.32], [3.43, 0.03, 6.15], [1.14, 4.7, 7.67], [9.62, 8.05, 3.05], [9.56, 9.92, 7.85], [1.35, 9.41, 0.88], [0.34, 2.47, 5.16], [2.86, 4.75, 7.27], [0.53, 2.58, 2.18]], "Co": [[0.63, 9.16, 9.22], [7.46, 6.53, 7.23], [1.32, 7.43, 2.2], [1.97, 2.78, 7.99], [5.67, 7.9, 8.0], [4.67, 1.32, 5.2], [4.62, 4.64, 0.36], [10.21, 4.15, 9.07], [6.59, 6.03, 4.32], [3.51, 2.52, 10.25]], "Fe": [[7.34, 7.88, 0.08], [5.4, 9.85, 6.62], [9.75, 7.91, 0.77], [7.58, 4.44, 2.91], [9.62, 4.06, 1.31], [8.63, 7.16, 5.13], [0.26, 8.44, 6.71], [6.16, 6.09, 1.38], [6.08, 5.81, 9.09], [0.74, 7.51, 4.54], [7.69, 7.47, 2.61], [10.0, 0.72, 6.15], [2.07, 1.09, 1.96], [2.19, 0.56, 9.83], [5.59, 2.99, 1.82], [8.54, 9.96, 9.69], [8.66, 5.75, 9.63], [1.09, 2.76, 0.14], [0.1, 1.16, 3.63], [4.3, 1.09, 2.67], [3.24, 8.26, 6.32], [5.96, 4.84, 6.53], [4.68, 4.99, 3.09], [8.71, 2.49, 9.86], [5.88, 2.46, 9.55], [8.3, 4.74, 5.4], [7.65, 4.02, 8.14], [2.61, 3.77, 1.8], [6.53, 1.11, 3.23], [3.89, 3.28, 6.26], [9.63, 6.01, 3.01], [7.24, 4.14, 0.48], [8.5, 9.75, 2.16], [2.19, 1.62, 5.49], [5.96, 9.36, 1.77], [3.54, 3.11, 3.94], [6.91, 9.11, 4.26], [3.87, 5.54, 5.36], [7.19, 0.87, 5.6], [5.14, 7.48, 3.02], [3.35, 6.26, 1.51], [6.06, 3.25, 4.58], [4.83, 7.86, 0.07], [1.83, 5.3, 3.57], [9.71, 5.72, 7.08], [7.83, 9.13, 6.79], [1.79, 9.69, 4.8], [8.52, 2.22, 2.25], [10.15, 0.71, 0.87], [9.71, 3.16, 6.9], [2.29, 7.77, 10.23], [3.64, 6.54, 8.32], [3.68, 9.22, 8.6], [1.53, 4.07, 5.68], [4.43, 9.5, 4.25], [2.42, 4.75, 9.56], [0.76, 6.58, 8.8], [4.49, 0.39, 0.31], [3.88, 1.31, 8.01], [3.04, 7.41, 3.99], [8.01, 1.32, 7.84], [3.29, 9.04, 1.96], [10.12, 3.87, 3.73], [0.65, 9.49, 2.74], [5.86, 2.24, 7.15], [9.35, 9.37, 4.66], [7.03, 1.0, 0.71], [8.57, 2.49, 4.67], [8.98, 7.87, 8.47], [0.11, 1.35, 8.65], [4.47, 3.98, 8.39], [6.18, 10.15, 8.93], [1.74, 6.36, 6.37], [0.84, 5.68, 0.77], [1.72, 10.27, 7.36], [5.52, 7.55, 5.67]]}}, "density": {"method": "The volume that VASP's r²SCAN gave after the learned potential's quench.", "known_error": "Against 31 measured amorphous metals it was 3% high on average, and its root-mean-square error in a change was 9%.", "g_per_cm3": 7.55}}